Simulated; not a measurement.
{"formula": "SiS2", "space_group": "Ibam", "property": "electric field gradients and quadrupole couplings", "method": {"name": "r²SCAN+rVV10", "program": "dft", "known_error": "In our tests on 74 crystals, 83 quadrupole couplings of various elements lay typically 10% from the measured ones, and within 25% four times in five, though small ones can be far off."}, "notes": ["The gradients are for atoms at rest. Vzz is the tensor's principal value of largest size. A coupling is the size of eQVzz/h, for the isotope's tabulated quadrupole moment Q (Stone, IAEA, INDC(NDS)-0833, 2021).", "The remaining notes are on the crystal's structure and ground state.", "The crystal lies 7 meV per atom above another structure of this formula, one from the Materials Project in space group P2_1/c, whose strongest bonds, judged by their lengths, form layers.", "A real form can lie above another if it is made at high pressure or temperature. DFT can also misrank two forms, as r²SCAN puts rutile above anatase, and hcp Co above bcc.", "The gap in r²SCAN+rVV10 is typically 20 to 30% too narrow, by our tests."], "caution": "The crystal's structure or ground state is in some doubt; see the notes after the results.", "structure": {"cell": {"a": 5.535, "b": 9.546, "c": 5.524}, "sites": [["Si", "4a", 0, 0, 0.25], ["S", "8j", 0.211, 0.1184, 0]], "relaxed_in": "r²SCAN+rVV10", "starting_structure": "a calculated one from the Alexandria database"}, "values": {"sites": {"Si": {"Vzz_1e21_V_per_m2": -0.5, "asymmetry": 0.51}, "S": {"Vzz_1e21_V_per_m2": -12.6, "asymmetry": 0.63, "Vzz_axis": "at 90° to its shortest bond (to Si)", "isotope": "33S", "quadrupole_coupling_size_MHz": 21.1, "highest_NQR_line_MHz": 11.2}}}, "ground_state": {"method": "r²SCAN+rVV10", "program": "dft", "energy_above_hull_meV_per_atom": 7, "magnetic_order": "none"}, "notes_on_the_results": {"notes": ["By Löwdin's projections, S's p orbital along the axis of Vzz holds 1.76 electrons, and the two across it 1.40 each on average. These counts move charge from anions to cations, so they compare only between sites with like neighbours, and to about 0.03 electron. In our tests such counts followed large changes of a gradient, but not always those of about 10%.", "The remaining notes are on the crystal's structure and ground state.", "The crystal's relaxation moved far from the starting structure."]}, "run_times": {"this_property": ["r²SCAN+rVV10 single point with electric field gradients (6 atoms, 245 k-points): 7 s on 4 vCPUs (AMD EPYC).", "r²SCAN+rVV10 single point (6 atoms, 245 k-points): 10 s on 4 vCPUs (AMD EPYC).", "Together these used 68 vCPU-seconds."]}}